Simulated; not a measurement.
{"formula": "CdMoTeO6", "space_group": "P-42_1m", "property": "the band gap in LAK, TASK, mTASK or HLE17, semilocal stand-ins for a hybrid", "method": {"name": "a meta-GGA made for gaps, starting from the crystal as relaxed in r²SCAN+rVV10", "program": "VASP 6.6.1", "settings": {"functional": "mTASK"}, "run_in": "mTASK", "in_general": "Each meta-GGA is self-consistent on the ground state's structure and magnetic order, without spin–orbit coupling. Against measured gaps, our mean signed errors for s–p semiconductors and for insulators over 4.5 eV were: TASK +0.1 and −0.5 eV, mTASK +0.4 and +0.5, LAK −0.2 and −2.4, HLE17 −0.3 and −1.7, and r²SCAN −0.6 and −2.5. All were low for oxides with empty d shells, and TASK averaged −0.7 in oxides and fluorides. VASP gives the levels, and our own scripts find the band edges. Any check in GPAW calls Libxc through a wrapper of our own for LAK and HLE17, and makes some of its PAW files afresh."}, "structure": {"cell": {"a": 5.261, "c": 8.991}, "sites": [["Cd", "2a", 0, 0, 0], ["Mo", "2c", 0, 0.5, 0.3155], ["Te", "2c", 0, 0.5, 0.7383], ["O", "4e", 0.1821, 0.6821, 0.4321], ["O", "4e", 0.2823, 0.7823, 0.7869], ["O", "4e", 0.306, 0.806, 0.1258]], "relaxed_in": "r²SCAN+rVV10", "starting_structure": "a measured one from the Crystallography Open Database"}, "values": {"band_gap_in_mTASK_in_eV": 3.98, "excess_of_the_least_direct_gap_over_the_band_gap_in_mTASK_in_eV": 0.11}, "notes_on_the_results": {"notes": ["Band gap in mTASK, by VASP, on the structure that r²SCAN+rVV10 gave: 3.98 eV, indirect, from A to a point near k = (0.48, 0, 0.44). The least direct gap is 4.09 eV, at a point near k = (0.44, 0, 0.5). Here k is in the reciprocal axes of the conventional cell.", "Band gap in r²SCAN+rVV10 itself, by our DFT code in the ground state: 3.46 eV, indirect, from a point near k = (0.21, 0, 0.5) to a point near k = (0.46, 0, 0.5)."]}, "run_times": {"this_calculation": ["VASP, mTASK ground state and band-edge search (18 atoms, 36 k-points): 6.0 min on 16 vCPUs (AMD EPYC)."]}}